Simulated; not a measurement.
{"formula": "NaPdBr4", "space_group": "P2_1/c", "property": "effective masses", "method": {"name": "r²SCAN+rVV10 without spin–orbit coupling or phonons, as the bare bands' conductivity masses, averaged over each edge's carriers at 300 K", "program": "The DFT code and BoltzTraP2 26.3.1"}, "notes": ["The layers lie in the ab plane.", "A carrier's mass is the harmonic mean over directions.", "The distance to the next band is the least at one k-point, among the states within 0.1 eV of the edge.", "The masses are averaged over magnetic domains.", "The moments are held in their order, which a real crystal may have lost at 300 K. Another order, even of nearly the same energy, can halve or double a heavy mass.", "Values are capped at 50 mₑ. A heavier mass is only rough, and the interpolation's noise can make it far too light.", "The magnetic cell is 4 times as large as the crystal's primitive cell. That folds the bands, so the next band can be the same one, brought from another wavevector.", "The remaining notes are on the crystal's structure and ground state.", "Without a U, the gap in r²SCAN+rVV10 of a compound with moments on an open d shell can be several times too narrow.", "r²SCAN+rVV10 can choose the wrong magnetic order, or give one to a crystal that really has none."], "caution": "Some of these results are doubtful; see the notes after them.", "structure": {"cell": {"a": 7.028, "b": 3.911, "c": 12.121, "beta": 105.39}, "sites": [["Na", "2a", 0, 0, 0], ["Pd", "2d", 0.5, 0, 0.5], ["Br", "4e", 0.1594, 0.0012, 0.3716], ["Br", "4e", 0.413, 0.0421, 0.1233]], "relaxed_in": "r²SCAN+rVV10", "starting_structure": "a calculated one from the Alexandria database"}, "values": {"electron_mass_mₑ": 7.3, "electron_masses_by_direction_mₑ": {"at 3° from the normal to the ab plane": 5.0, "along b": 6.6, "at 3° from a": 17}, "electron_mass_within_layers_mₑ": 9.6, "electron_density_of_states_mass_mₑ": 5.9, "effective_density_of_conduction_states_at_300_K_per_cm3": 3.6e+20, "distance_to_the_next_conduction_band_of_its_spin_eV": 0.0, "hole_mass_mₑ": 9.7, "hole_masses_by_direction_mₑ": {"at 2° from c": 6.0, "along b": 7.7, "at 2° from the normal to the bc plane": "over 50"}, "hole_mass_within_layers_mₑ": 13, "hole_density_of_states_mass_mₑ": 9.1, "effective_density_of_valence_states_at_300_K_per_cm3": 6.9e+20, "distance_to_the_next_valence_band_of_its_spin_eV": 0.0}, "ground_state": {"method": "r²SCAN+rVV10", "program": "dft", "energy_above_hull_meV_per_atom": 37, "magnetic_order": "antiferromagnetic"}, "notes_on_the_results": {"notes": ["Holes: 6.03 mₑ at 2° from c, 7.67 along b and 84 at 2° from the normal to the bc plane, with a harmonic mean of 9.74. Within the layers the mass runs from 7.67 mₑ along b to 39.9 along a, with a harmonic mean of 12.9. Their density-of-states mass, with all bands and valleys, is 9.13 mₑ. At the edge's own wavevector, the next band of its spin lies 0.06 eV lower. Among the states within 0.1 eV of the edge, that vertical distance falls to zero.", "The gap of these bands, 0.64 eV, is well under HSE06's, 1.50, so their edges may be other states than the real ones, or have other shapes."], "on_the_method": {"known_error": "We have no test on magnets or on bands as narrow as its electrons' and holes', whose masses depend strongly on the functional, and whose real carriers often hop as small polarons."}}, "run_times": {"this_property": ["r²SCAN+rVV10 single point with band energies, 10 runs (48 atoms, 36 k-points, spin-polarised): from 65 s (bands at 1 k-point) to 8.2 min (bands at 160 k-points) on 16 vCPUs (Intel Xeon), summing to 43 min.", "BoltzTraP2, band interpolation and Boltzmann transport (48 atoms, 28 bands, 466 irreducible k-points): 5 s on 4 vCPUs (Intel Xeon).", "Together these used 12 vCPU-hours."]}}